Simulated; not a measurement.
{"formula": "SnH6C2OSF2", "space_group": "P-1", "property": "refractive index and optical absorption", "method": {"name": "r²SCAN+rVV10 by independent particles, moved to HSE06's gap, without excitons, local fields, phonons or spin–orbit coupling", "program": "dft", "known_error": "In our tests on three crystals of molecules or rare-gas atoms the refractive index was 6 to 9% too high, partly because their relaxed cells are denser than the measured ones."}, "notes": ["Local fields, which are strong in a molecule or a molecular ion, would lower the index most along its bonds, and can halve the birefringence, though they hardly changed a carbonate's.", "The onsets rest on HSE06's gap, which is too narrow in such crystals, and leave out excitons, which lower a real edge and so take back much of that error, or reverse it. In our two tests, that gap lay 0.3 and 0.4 eV above the measured edge of absorption.", "Coordinates of k are in the reciprocal axes of the conventional cell.", "The remaining notes are on the crystal's structure and ground state.", "In a crystal of molecules, the gap in r²SCAN+rVV10 was typically 35 to 45% narrower than by G₀W₀ in our tests."], "values": {"refractive_index_at_long_wavelengths": 1.69, "electronic_permittivity": 2.87, "refractive_index_at_589_nm": 1.72, "refractive_index_at_589_nm_by_polarisation": {"at 16° from c": 1.66, "at 36° from a": 1.73, "at 31° from b": 1.77}, "birefringence_at_long_wavelengths": 0.099, "birefringence_at_589_nm": 0.108, "abbe_number": 34, "onset_of_direct_absorption_at_1_per_μm_eV": 5.49, "onset_above_band_gap_eV": 0.4, "onset_of_direct_absorption_at_10_per_μm_eV": 5.63, "direct_absorption_at_589_nm_per_μm": 0, "efficiency_of_an_ideal_solar_cell_0.5_μm_thick_by_direct_absorption_percent": 0.0}, "structure": {"cell": {"a": 5.536, "b": 7.683, "c": 7.774, "alpha": 72.17, "beta": 72.99, "gamma": 74.97}, "sites": [["Sn", "2i", 0.1839, 0.4551, 0.1678], ["H", "2i", 0.1396, 0.7804, 0.4736], ["H", "2i", 0.1827, 0.1603, 0.8711], ["H", "2i", 0.2151, 0.9178, 0.8887], ["H", "2i", 0.2178, 0.0814, 0.6664], ["H", "2i", 0.44, 0.6581, 0.3651], ["H", "2i", 0.4288, 0.7789, 0.5347], ["C", "2i", 0.2675, 0.0489, 0.8], ["C", "2i", 0.3458, 0.7771, 0.4243], ["O", "2i", 0.2834, 0.142, 0.3364], ["S", "2i", 0.3914, 0.9815, 0.2398], ["F", "2i", 0.0672, 0.6579, 0.9136], ["F", "2i", 0.4604, 0.3488, 0.9678]], "relaxed_in": "r²SCAN+rVV10", "starting_structure": "a measured one from the Crystallography Open Database"}, "ground_state": {"method": "r²SCAN+rVV10", "program": "dft", "energy_above_hull_meV_per_atom": 150, "magnetic_order": "none"}, "notes_on_the_results": {"notes": ["Every transition is moved up by 0.93 eV, which makes the least direct gap 5.49 eV, as in HSE06. The band gap in HSE06 is 5.09 eV, and without phonons nothing is absorbed between the two.", "The transition across r²SCAN+rVV10's least direct gap, at a point near k = (0.5, −0.03, 0.17), is weak: its Kane energy 2|p|²/m is 0.35 eV, as a mean over polarisations. The first transition at that point whose mean Kane energy is 1 eV or more lies 0.39 eV higher.", "Some polarisation reaches 1 per μm at 5.49 eV, and at 5.57 eV all of them do, a spread of 0.09 eV. The first polarisation lies at 52° from c and the last at 28° from b, 85° apart.", "Up to 12 eV, the mean ε₂, smoothed by 0.1 eV, has peaks of 3.0 at 6.0 eV, 2.8 at 6.7 eV, 2.3 at 7.7 eV and 2.7 at 11.1 eV."]}, "run_times": {"this_property": ["HSE06 single point with band energies (26 atoms, 18 k-points, bands at 9 k-points): 19 s on 16 vCPUs (AMD EPYC).", "r²SCAN+rVV10 single point with independent-particle optics (26 atoms, 60 k-points, 123 bands, k·p interpolation between the k-points): 26 s on 16 vCPUs (AMD EPYC).", "r²SCAN+rVV10 single point with independent-particle optics (26 atoms, 60 k-points, 1 k-point for the optics, 45 empty bands): 15 s on 16 vCPUs (AMD EPYC).", "Together these used 16 vCPU-minutes."]}}